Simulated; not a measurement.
{"property": "XPS core-level shifts at a defect", "host": "wurtzite AlN", "formula": "AlN", "space_group": "P6_3mc", "defect": "a vacancy of Al next to a vacancy of N", "symbol": "v_Al–v_N(0)", "charge": 0, "series": ["Core-level shifts of the host's atoms around native defects in wurtzite AlN"], "method": "Every value is calculated by DFT, and not measured, in the plane-wave PAW program VASP 6.6.1. The cell has 160 sites, on a lattice from r²SCAN in our DFT code, with one mean-value k-point, a cutoff of 410 eV and the PAW files Al_GW and N. The start is the lowest state of this charge in an earlier search of many sites, shapes and spins, in r²SCAN and HSE06. Its relaxation is in the meta-GGA r²SCAN, as a closed shell. That state's bonds, charges and core levels are used to choose at most three atoms, within 5.5 Å of the defect. On that structure, r²SCAN, the screened hybrid HSE06 and the GGA PBEsol give each one's binding energy as the difference of two total energies (ΔSCF), without and with a whole core hole. Its electron leaves the cell, the valence electrons relax, and the atoms and the other core electrons are held. The hole has no spin, and there is no spin–orbit coupling. Such an energy holds a constant of the PAW file, so only its shift is given, from a reference in the same supercell. Our own code aligns each cell with the perfect one by its far atoms' core levels, and takes out the potential of a charged defect's images, as Kumagai and Oba's point charges (Phys. Rev. B 89, 195205) in the crystal's calculated static permittivity. Bader charges are from critic2, with the smooth valence density summed in the whole density's basins, so they can differ from all-electron ones. The warm-ups start from neutral atoms' density, which in a charged cell draws a harmless warning from VASP's mixer (BRMIX).", "definitions": "A positive shift is to a higher binding energy. It's that between two peaks of one sample, with one Fermi level, in the limit of few defects. A defect that moves the Fermi level also moves all the peaks together, which isn't counted. A charged defect's own potential is counted, with no screening by free carriers or by a nearby defect of the other sign. The initial-state part is from the Kohn–Sham core level in the ground state, and the screening part is the rest, which is negative where the electrons screen the hole better than at the reference. The final state is the one that an SCF with a closed shell reached, and there are no satellites, widths or intensities. Few atoms lie beside a dilute defect, so a shift doesn't show that its peak could be seen. A small v is a vacancy.", "lab_check": "This method missed its lab check, whose mark was a mean miss of 25%. On 36 shifts of a host's atom with one or two known bonds changed, r²SCAN's mean miss was 0.63 eV, or 56% of the measured shifts' mean size (59% in HSE06 and 52% in PBEsol). Of the 34 that were measured at 0.3 eV or more, it gave 33 the right sign and 1 almost no shift, but it gave the smaller shift of Si–H in silicon the wrong sign. All are lines of O, C, Si, Ge or As, so no metal's line was checked, and none was measured at a lone defect in a bulk crystal. They are of the same bond at a surface, at an interface or in a film, where its strain, screening and charge differ. Our shift was too large in 13 of the 14 where our defect was charged (mostly O–H), and too small in 15 of the 22 where it was neutral. On 6 shifts between two forms of a guest, mostly in heavily doped or implanted samples, r²SCAN's mean miss was 2.55 eV (89%), with every sign right. Most of that miss is from two shifts in SiO₂ between forms of opposite charge, which it made about 2.5 times too large.", "known_error": "In our tests in r²SCAN, a cell about twice as large moved 35 shifts at 16 charged defects by a mean 0.02 eV (1.5% of their mean size) and at most 0.08, and 12 shifts at 6 neutral ones by a mean 0.04 eV (6%) and at most 0.15, at a deep defect in silicon. A cutoff of 600 eV with harder PAW files for the light elements moved 20 shifts by a mean 0.01 eV (0.7%). Like atoms' core levels in the perfect cells differ by up to 0.04 eV, and mostly by under 0.01, so a shift of under 0.1 eV means little. Searching 61 defects again, with three times the random moves, found a lower state at 7 of their 183 stable charges (4%).", "notes": ["In our tests on a few gas molecules, the frozen core of this PAW file for Al put two Al 2p shifts a mean 0.15 eV (12%) off all-electron ΔSCF's in PySCF."], "lines": [{"line": "Al 2p", "atom": "Al6", "which": "the Al whose bonds the defect changes most, or one of several such, which is on or near a site of its own, 2.6 Å from the nearest part of the defect", "neighbours_in_r²SCAN": "4 N at 1.81 to 2.28 Å", "Bader_charge_in_r²SCAN_e": 2.36, "against": "the line of Al in the perfect crystal", "shift_eV": {"r²SCAN": 0.73, "HSE06": 0.78, "PBEsol": 0.69}, "agreement_between_methods": "The three methods agree on the sign. They span 0.09 eV, or 12% of their mean size.", "parts_in_r²SCAN_eV": {"initial_state": 0.72, "screening": 0.01}, "alignment_and_images_included_in_r²SCAN_eV": -0.17, "reference_sites_in_r²SCAN": [{"neighbours": "4 N at 1.89 to 1.90 Å", "Bader_charge_e": 2.4}]}, {"line": "N 1s", "atom": "N1", "which": "the N whose bonds the defect changes most, or one of several such, which is on or near a site of its own, 2.1 Å from the nearest part of the defect", "neighbours_in_r²SCAN": "3 Al at 1.78 to 1.80 Å", "Bader_charge_in_r²SCAN_e": -2.32, "against": "the line of N in the perfect crystal", "shift_eV": {"r²SCAN": -1.91, "HSE06": -1.94, "PBEsol": -1.81}, "agreement_between_methods": "The three methods agree on the sign. They span 0.13 eV, or 7% of their mean size.", "parts_in_r²SCAN_eV": {"initial_state": -1.76, "screening": -0.15}, "alignment_and_images_included_in_r²SCAN_eV": -0.17, "reference_sites_in_r²SCAN": [{"neighbours": "4 Al at 1.89 to 1.90 Å", "Bader_charge_e": -2.4}]}, {"line": "Al 2p", "atom": "Al4", "which": "of the Al at and around the defect, the one with the largest initial-state shift, which is on or near a site of its own, 2.3 Å from the nearest part of the defect", "neighbours_in_r²SCAN": "3 N at 1.80 to 1.82 Å", "Bader_charge_in_r²SCAN_e": 2.32, "against": "the line of Al in the perfect crystal", "note": "With the hole the lowest empty level lies only 0.07 eV in r²SCAN and 0.06 eV in PBEsol above the highest filled one, at this k-point. So some charge may have fallen towards that hole, or another final state may lie close by, and this shift is less sure.", "shift_eV": {"r²SCAN": 1.01, "HSE06": 1.17, "PBEsol": 0.95}, "agreement_between_methods": "The three methods agree on the sign. They span 0.22 eV, or 21% of their mean size.", "parts_in_r²SCAN_eV": {"initial_state": 1.09, "screening": -0.08}, "alignment_and_images_included_in_r²SCAN_eV": -0.17, "reference_sites_in_r²SCAN": [{"neighbours": "4 N at 1.89 to 1.90 Å", "Bader_charge_e": 2.4}]}], "structure_in_r²SCAN": {"shape": "A 4-fold site of N is empty. A 4-fold site of Al is empty. The two empty sites are 1.89 Å apart. Of the host's other atoms, these have drawn together: Al–N from 3.08 to 2.28 Å.", "largest_force_eV_per_Å": 0.03, "nearest_and_most_shifted_atoms": {"columns": "atom, x, y and z (Å from the defect's middle), Bader charge (e), and initial-state shift (eV; Al 2p and N 1s) from its own site in the perfect crystal, or for one of the defect's own atoms from its reference", "rows": ["N1 0.754 2.405 -0.341 -2.32 -1.76", "N2 2.460 -0.553 -0.346 -2.32 -1.75", "N3 0.752 0.436 2.464 -2.32 -1.56", "Al4 -0.740 -2.592 0.418 +2.32 +1.09", "Al5 -2.614 0.661 0.424 +2.32 +1.04", "Al6 -0.744 -0.432 -2.861 +2.36 +0.72", "Al7 0.778 2.246 -2.130 +2.40 -0.65", "Al8 2.334 -0.450 -2.134 +2.40 -0.64", "Al9 2.303 -0.432 2.756 +2.40 -0.64", "Al10 0.771 2.214 2.757 +2.40 -0.65", "Al11 3.825 0.430 0.290 +2.40 -0.74", "Al12 2.292 3.097 0.291 +2.40 -0.78", "N13 -0.784 -2.249 2.198 -2.40 +0.56", "Al14 -0.756 -0.434 2.814 +2.40 -0.39", "N15 -2.340 0.449 2.204 -2.40 +0.53", "N16 -3.864 -0.439 -0.305 -2.40 +0.66", "N17 -0.766 -0.445 -5.138 -2.43 +0.88"]}, "primitive_cell_Å": ["3.1071 0.0000 0.0000", "-1.5536 2.6908 0.0000", "0.0000 0.0000 4.9789"], "supercell_matrix": [[-4, 0, 0], [1, -2, 2], [2, 5, 0]], "nearest_image_Å": 12.4}, "run_times": ["r²SCAN relaxation in VASP, with core levels and a triplet's single point (158 atoms): 920 s on 16 vCPUs (AMD EPYC).", "r²SCAN relaxation of the perfect cell in VASP, with core levels (160 atoms): 205 s on 16 vCPUs (AMD EPYC).", "r²SCAN single point in VASP, and its Bader charges in critic2, 2 runs (158 to 160 atoms): 194 to 245 s each on 16 vCPUs (AMD EPYC, Intel Xeon).", "r²SCAN single points without a core hole and with each, in VASP, from a semilocal warm-up, 3 runs (158 to 160 atoms): 252 to 1,553 s each on 16 vCPUs (AMD EPYC).", "HSE06 single point without a core hole, in VASP, from a semilocal warm-up, 2 runs (158 to 160 atoms): 627 to 634 s each on 16 vCPUs (AMD EPYC, Intel Xeon).", "HSE06 single point with a core hole, in VASP, from a semilocal warm-up, 5 runs (158 to 160 atoms): 383 to 794 s each on 16 vCPUs (AMD EPYC, Intel Xeon).", "PBEsol single points without a core hole and with each, in VASP, from a semilocal warm-up, 3 runs (158 to 160 atoms): 89 to 592 s each on 16 vCPUs (AMD EPYC, Intel Xeon).", "PBEsol single point without a core hole, in VASP, from a semilocal warm-up (160 atoms): 59 s on 16 vCPUs (Intel Xeon)."]}